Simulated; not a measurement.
{"formula": "Rb2CaPuO6", "space_group": "Fm-3m", "property": "spin–orbit splittings at the band edges", "method": {"name": "r²SCAN with spin–orbit coupling", "program": "dft", "known_error": "In our tests on 11 semiconductors with no atom heavier than tellurium, r²SCAN's split-off energies were typically 5% under the measured ones (in Carrier and Wei, arXiv:cond-mat/0403409), while its gaps are usually too narrow, and its spin splittings have had only one test against measurement (Sakano et al., arXiv:1205.3005)."}, "notes": ["The bands, and so the gap, were made self-consistent with spin–orbit coupling, with no atom moved.", "The crystal has an inversion, which with time reversal keeps every level twofold, so no band's spins are split.", "The remaining notes are on the crystal's structure and ground state.", "The ground state's two gaps alone don't show whether spin–orbit coupling has inverted the bands.", "Where empty 5f levels set the gap, that in r²SCAN can be far narrower than a hybrid functional's, and we haven't tested it against measurement.", "With spin–orbit coupling a gap in r²SCAN is usually too narrow, unless the bands are inverted, so it needn't be nearer the real one than the gap without."], "values": {"r²SCAN_gap_without_the_coupling_eV": 0.65, "r²SCAN_gap_with_the_coupling_eV": 0.36, "valence_top_at": "W", "conduction_bottom_at": "L", "valence_spin_splitting_meV": 0, "valence_spin_splitting_coefficient_α_eV_Å": 0, "conduction_spin_splitting_meV": 0, "conduction_spin_splitting_coefficient_α_eV_Å": 0}, "structure": {"cell": {"a": 8.636}, "sites": [["Rb", "8c", 0.25, 0.25, 0.25], ["Ca", "4a", 0, 0, 0], ["Pu", "4b", 0.5, 0.5, 0.5], ["O", "24e", 0.2725, 0, 0]], "relaxed_in": "r²SCAN", "starting_structure": "a calculated one from the Alexandria database"}, "ground_state": {"method": "r²SCAN", "program": "dft", "energy_above_hull_meV_per_atom": 44, "magnetic_order": "none"}, "notes_on_the_results": {"notes": ["Without the coupling, neither edge is a threefold level that lies clear of the other bands, so no split-off energy is given."]}, "run_times": {"this_property": ["r²SCAN+SOC single point with band energies (10 atoms, 5×5×5 k-mesh, with a search for the band edges over many further k-points): 17 s on 16 vCPUs (AMD EPYC)."]}}